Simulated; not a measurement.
{"formula": "Y3ZrCu4", "space_group": "P4/mmm", "property": "magnetic ground state among collinear orders", "method": {"name": "r²SCAN", "program": "dft", "known_error": "On metals with no moment on V to Ni or in an f shell in our tests, it told rightly whether a magnet has a net moment or is an antiferromagnet in 4 of 7, gave moments to 7 of 18 that have no magnetic order, and made weak magnets' moments several times too large. Its competing phases and elements may have used any of our builds. Put on one zero, their energies agreed within 0.13 meV per atom in nine of ten, but about one magnetic run in fifty ended in another state."}, "notes": ["The moments are spins alone, and a site's is that within a sphere whose radius is about 0.4 of its atom's shortest bond.", "A label such as Cu2 counts that element's sites, in the structure's order.", "The polarisation is averaged over about 0.1 eV."], "caution": "Some of these results are doubtful; see the notes after them.", "values": {"magnetic_order": "ferromagnetic", "kind_of_order_is_decided_in_this_method": false, "net_moment_μB_per_formula_unit": 0.34, "magnetisation_T": 0.025, "site_moments_μB": {"Zr": 0.17, "Cu2": 0.04}, "spin_polarisation_at_fermi_level_percent": 6, "list_of_orders": [{"order": "spins opposed in all of the Zr–Zr pairs at 13.69 Å", "energy_meV_per_magnetic_atom": -0.7}, {"order": "parallel spins", "energy_meV_per_magnetic_atom": 0}, {"order": "no moments", "energy_meV_per_magnetic_atom": 16.6}]}, "structure": {"cell": {"a": 3.407, "c": 13.689}, "sites": [["Y", "1a", 0, 0, 0], ["Y", "2g", 0, 0, 0.2558], ["Zr", "1b", 0, 0, 0.5], ["Cu", "2h", 0.5, 0.5, 0.1259], ["Cu", "2h", 0.5, 0.5, 0.3967]], "relaxed_in": "r²SCAN", "starting_structure": "a calculated one from the Alexandria database"}, "ground_state": {"method": "r²SCAN", "program": "dft", "energy_above_hull_meV_per_atom": 41}, "notes_on_the_results": {"notes": ["By their coarse meshes of k-points, the list's energies can be several meV off.", "The magnetic order is undecided, since the lowest states are too close to rank with confidence. One of them has opposed spins and no net moment, and the values are for another. DFT often gives a metal weak moments that the real one lacks, so this one's may not be real.", "No state is clearly lower than this one, of those found from eight collinear starts. The list's distances and energies, per Zr, are from rougher runs with fewer k-points, on the structure relaxed from parallel spins. With the full k-points, and relaxed only where that promised a gain, the best other state lies 0.3 meV per Zr lower. That is so slight that parallel spins are shown by convention."]}}